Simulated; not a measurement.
{"formula": "HfRh", "space_group": "Pm-3m", "property": "relaxed structure and ground state", "method": {"name": "r²SCAN+D4", "program": "dft", "in_general": "The crystal is relaxed with density functional theory in a plane-wave PAW code, using r²SCAN+D4, with spin. That is r²SCAN, a meta-GGA functional, with the D4 correction for dispersion forces. DFT starts from a learned potential's guess (PET-MAD or PET-OMat) where that lies near the starting structure, and from the starting structure too where the guess goes far. A few collinear magnetic orders are tried wherever a moment survives, and the relaxation keeps the starting symmetry unless such an order lowers it. All this is at 0 K, for perfectly ordered crystals, without zero-point energy, spin–orbit coupling or a Hubbard U. D4 adds an attraction between pairs of atoms, whose strength goes by their elements, their numbers of neighbours and their estimated charges, and a term for triples. For many elements the pairs' strength can change abruptly with the number of neighbours, which put steps of up to 40 meV per atom in the energies of their measured crystals as we scaled the cells. Such steps turned up with Be, Na, Mg, K, Ca, Cr, Mn, Fe, Co, Ni, Rb, Sr, Tc, Ru, Pd, In, Sn, Cs, Ba, Eu, Re, Os, Tl and Pb, though seldom with some of them. Smaller ones, of up to about 7 meV per atom, also turned up with some of the other elements, most often Mo and W."}, "values": {"volume_Å3_per_atom": 17.12, "density_g_per_cm3": 13.65, "formation_energy_eV_per_atom": -0.849, "band_gap_eV": 0.0, "magnetic_order": "none"}, "structure": {"cell": {"a": 3.247}, "sites": [["Hf", "1a", 0, 0, 0], ["Rh", "1b", 0.5, 0.5, 0.5]], "relaxed_in": "r²SCAN+D4", "starting_structure": "a measured one from the Crystallography Open Database", "before_relaxation": {"space_group": "Pm-3m", "cell": {"a": 3.227}, "sites": [["Hf", "1a", 0, 0, 0], ["Rh", "1b", 0.5, 0.5, 0.5]]}}, "measured": ["Measured at an unlisted temperature: a = 3.227 Å (Zeitschrift für Metallkunde 55, 704, 1964; COD 1522742). The relaxed volume is 1.9% larger."], "notes_on_the_results": {"notes": ["Relaxed HfRh: space group Pm-3m, 2 atoms in the primitive cell, 17.12 Å³ per atom, 13.65 g/cm³", "Neighbours: Hf has 8 Rh at 2.81 Å and 6 Hf at 3.25 Å. Rh has 8 Hf at 2.81 Å and 6 Rh at 3.25 Å.", "Formation energy: −0.849 eV per atom, from hcp Hf (space group P6_3/mmc) and fcc Rh (space group Fm-3m).", "Magnetism: no moments. No lower state came from starting with parallel or opposed spins.", "Band gap (r²SCAN+D4): none, so it is a metal. The density of states at the Fermi level, averaged over about 0.1 eV, is 0.86 per eV per atom."]}, "run_times": {"this_calculation": ["r²SCAN+D4 single point, 9 runs: from 2 s (2 atoms, 256 k-points, spin-polarised) to 32 s (4 atoms, 1,024 k-points, spin-polarised, light settings) on 4 vCPUs, summing to 85 s.", "r²SCAN+D4 relaxation, 2 runs (2 atoms): 7 s (2,916 k-points, 5 steps) and 11 s (6,912 k-points, 4 steps) on 4 vCPUs (AMD EPYC).", "r²SCAN+D4 single point with band energies (2 atoms, 1,372 k-points, bands at 204 k-points): 4 s on 4 vCPUs (Intel Xeon).", "Together these used 7.1 vCPU-minutes."]}}